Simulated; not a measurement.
{"formula": "Sc2TiVO6", "space_group": "R3", "property": "phonon spectrum", "method": {"name": "harmonic phonons by finite displacements in r²SCAN+U", "program": "The DFT code for the forces and phonopy 4.13 for the interpolation, with our own scripts for the force constants and sums", "known_error": "In our tests of r²SCAN on magnetic insulators, mostly with a U, the highest optical frequency at Γ, without any longitudinal shift, was typically 1% from the measured one and at worst 35% (17 crystals), and the entropy, which lacks the spins' part, up to 22% too low (4)."}, "notes": ["The force constants are from frozen waves at 8 distinct wavevectors, on a superlattice that is at least 10 Å across.", "Its magnetic state has less symmetry than its space group, as has any distortion that comes with it, which can split modes, and where it makes two kinds of one named point, the softer is listed.", "The LO–TO splitting is from Born charges and ε∞ found by perturbation theory with PBEsol+U, on the crystal as relaxed in PBEsol+U, with a U of 2.4 eV on V, so the longitudinal modes and the highest frequency are less sure than the rest.", "The optical frequencies at Γ are without the shift of the longitudinal modes.", "The sums over the modes are given whether or not the crystal survives to each temperature, and leave out anharmonicity, thermal expansion and the spins' part.", "An instability between the calculated wavevectors could be missed, as could a weak one to a uniform strain.", "The Debye temperature is that of a Debye spectrum with the same mean frequency, and can lie far from the usual one, which rests on the sound waves.", "The dispersion's lines are in the reciprocal axes of the conventional cell, and run from Γ up to the wave that doubles the primitive cell. A point with * is interpolated, which is least sure for the lowest branches, and can make a real mode imaginary. At ζ = 0 the longitudinal modes have their shift for that direction. The moments make some equivalent directions unlike. Each line is only one of those, and its indices don't say which.", "Wavevectors q are in the reciprocal axes of the conventional cell.", "The remaining notes are on the crystal's structure and ground state.", "In our tests on oxides, the gap in r²SCAN with a U missed measured ones by 0.5 eV on average, and was about as often too wide as too narrow.", "r²SCAN+U can choose the wrong magnetic order, or give one to a crystal that really has none."], "structure": {"cell": {"a": 5.223, "c": 14.041}, "sites": [["Sc", "3a", 0, 0, 0], ["Sc", "3a", 0, 0, 0.4963], ["Ti", "3a", 0, 0, 0.2061], ["V", "3a", 0, 0, 0.7032], ["O", "9b", 0.0361, 0.3413, 0.2702], ["O", "9b", 0.0448, 0.6725, 0.7746]], "relaxed_in": "r²SCAN+U (U = 1.4 eV on Ti and 1 eV on V)", "starting_structure": "a calculated one from the Alexandria database"}, "values": {"has_imaginary_modes": false, "highest_frequency_cm-1": 689, "optical_frequencies_at_gamma_cm-1": [200, 250, 251, 264, 266, 267, 285, 286, 315, 333, 334, 351, 352, 364, 406, 425, 425, 439, 462, 462, 484, 523, 523, 556, 556, 606, 640], "highest_longitudinal_frequency_at_gamma_cm-1": 661, "frequencies_at_zone_boundary_cm-1": {"q = (0, 1/2, 1)": [134, 152, 163, 184, 196, 221, 233, 241, 262, 269, 288, 293, 327, 341, 361, 382, 390, 408, 418, 433, 459, 471, 484, 508, 524, 529, 570, 611, 628, 662], "q = (1/2, 0, 1/2)": [134, 144, 155, 162, 182, 206, 263, 276, 281, 293, 300, 307, 315, 328, 343, 366, 385, 404, 419, 429, 447, 462, 479, 497, 521, 539, 586, 611, 651, 670], "q = (0, 0, 3/2)": [143, 143, 170, 170, 190, 198, 262, 263, 263, 297, 311, 311, 335, 335, 363, 371, 371, 388, 427, 428, 456, 456, 500, 528, 528, 550, 550, 582, 627, 689]}, "dispersion_cm-1": {"(ζ, 0, 0)": {"ζ = 0": [0, 0, 0, 200, 250, 251, 264, 267, 271, 286, 293, 315, 333, 344, 351, 364, 375, 406, 425, 439, 460, 462, 484, 491, 523, 556, 556, 606, 640, 661], "ζ = 3/4*": [116, 134, 178, 187, 195, 210, 239, 262, 270, 289, 295, 314, 324, 331, 358, 370, 382, 404, 424, 441, 452, 452, 489, 512, 527, 540, 565, 596, 640, 673], "ζ = 3/2": [134, 152, 163, 184, 196, 221, 233, 241, 262, 269, 288, 293, 327, 341, 361, 382, 390, 408, 418, 433, 459, 471, 484, 508, 524, 529, 570, 611, 628, 662]}, "(ζ, ζ, 0)": {"ζ = 0": [0, 0, 0, 200, 250, 251, 264, 267, 271, 285, 293, 315, 334, 344, 352, 364, 375, 406, 425, 439, 460, 462, 484, 491, 523, 556, 556, 606, 640, 661], "ζ = 1/3*": [140, 153, 163, 168, 184, 203, 229, 261, 276, 287, 299, 309, 323, 341, 358, 362, 396, 399, 416, 435, 452, 465, 472, 489, 527, 533, 588, 620, 642, 658], "ζ = 1/2": [134, 152, 163, 184, 196, 221, 233, 241, 262, 269, 288, 293, 327, 341, 361, 382, 390, 408, 418, 433, 459, 471, 484, 508, 524, 529, 570, 611, 628, 662]}, "(0, 0, ζ)": {"ζ = 0": [0, 0, 0, 206, 250, 251, 266, 267, 268, 285, 286, 333, 334, 351, 352, 360, 372, 408, 425, 425, 462, 462, 466, 523, 523, 556, 556, 581, 632, 656], "ζ = 3/4*": [84, 86, 135, 202, 204, 224, 255, 270, 270, 292, 308, 319, 335, 343, 352, 366, 376, 400, 417, 427, 460, 463, 485, 523, 527, 553, 555, 581, 625, 677], "ζ = 3/2": [143, 143, 170, 170, 190, 198, 262, 263, 263, 297, 311, 311, 335, 335, 363, 371, 371, 388, 427, 428, 456, 456, 500, 528, 528, 550, 550, 582, 627, 689]}}, "density_of_states": {"bin_width_cm-1": 40, "percent_of_modes": [0, 0, 2, 5, 9, 5, 9, 10, 9, 8, 9, 9, 5, 7, 4, 4, 5, 0]}, "mean_frequency_cm-1": 371, "mean_frequency_by_element_cm-1": {"Sc": 275, "Ti": 311, "V": 262, "O": 432}, "debye_temperature_of_the_mean_frequency_K": 713, "widest_gap_cm-1": 0, "zero_point_energy_meV_per_atom": 69.1, "vibrational_free_energy_meV_per_atom": {"50 K": 69, "100 K": 68, "200 K": 62, "298 K": 49, "600 K": -27, "1000 K": -184}, "vibrational_entropy_J_per_K_mol_atoms": {"50 K": 0.4, "100 K": 2.6, "200 K": 9.5, "298 K": 16.2, "600 K": 31.2, "1000 K": 43.3}, "isochoric_heat_capacity_J_per_K_mol_atoms": {"50 K": 1.3, "100 K": 5.8, "200 K": 14.4, "298 K": 18.9, "600 K": 23.2, "1000 K": 24.3}, "isochoric_specific_heat_at_298_K_J_per_g_K": 0.664, "mean_on_site_force_constant_N_per_m": {"Sc": 239, "Ti": 333, "V": 231, "O": 193}, "rms_displacement_along_one_axis_at_298_K_Å": {"Sc": 0.065, "Ti": 0.061, "V": 0.06, "O": 0.071}, "rms_displacement_along_one_axis_at_0_K_Å": {"Sc": 0.041, "Ti": 0.038, "V": 0.038, "O": 0.053}, "rms_displacement_by_axis_at_298_K_Å": {"Sc": {"c": 0.066, "perpendicular to c": 0.065}, "Ti": {"c": 0.061, "perpendicular to c": 0.061}, "V": {"c": 0.061, "perpendicular to c": 0.059}, "O": {"c": 0.074, "perpendicular to c": 0.07}}}, "ground_state": {"method": "r²SCAN+U", "program": "dft", "energy_above_hull_meV_per_atom": 31, "magnetic_order": "antiferromagnetic"}, "notes_on_the_results": {"notes": ["The zone's boundary is listed only where a wave doubles the cell. The softest mode there has 43% of its kinetic energy on Sc, 23% on O, 20% on Ti and 14% on V. Sc moves furthest.", "The spectrum has no gap wider than 6 cm⁻¹.", "The forces are those of its calculated antiferromagnetic order at 0 K."]}, "run_times": {"this_property": ["r²SCAN+U single point, 280 runs (spin-polarised): from 22 s (20 atoms, 108 k-points) to 2.2 min (40 atoms, 54 k-points) on 16 vCPUs (AMD EPYC), summing to 4.5 h.", "PBEsol+U single point (20 atoms, 48 k-points, spin-polarised): 38 s on 4 vCPUs (AMD EPYC).", "PBEsol+U single point (20 atoms, 192 k-points, spin-polarised): 26 s on 16 vCPUs (AMD EPYC).", "PBEsol+U relaxation (20 atoms, 48 k-points, spin-polarised, 6 steps): 22 s on 16 vCPUs (AMD EPYC).", "PBEsol+U single point with band energies, 2 runs (20 atoms, 192 k-points, spin-polarised): 34 s (bands at 52 k-points) and 57 s (bands at 156 k-points) on 16 vCPUs (AMD EPYC).", "PBEsol+U DFPT permittivity and Born charges with their ground state (20 atoms, 96 k-points, further k-points of its own for the field's response, spin-polarised): 89 s on 16 vCPUs (AMD EPYC).", "phonopy, phonon spectrum and thermal properties from given force constants (10 atoms): 7 s on 4 vCPUs (AMD EPYC).", "phonopy, phonon density of states from given force constants (10 atoms): 3 s on 4 vCPUs (Intel Xeon).", "phonopy, phonon dispersion from given force constants (10 atoms): 1 s on 4 vCPUs (AMD EPYC).", "Together these used 73 vCPU-hours."]}}